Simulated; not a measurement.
{"formula": "SrRh3P2", "space_group": "C2/m", "property": "orbital make-up of the electronic states", "method": {"name": "r²SCAN, with Löwdin's projections of the states", "program": "our DFT code", "known_error": "In our tests on 61 crystals, our DFT code and VASP agreed within 0.05 eV on a centre and 1 point on a share nine times in ten, but another choice of orbitals often changes a share by 10 to 60% of itself, and typically moves a centre by 0.1 eV, or by 0.3 for an early metal's d and 0.7 for a metal's p."}, "notes": ["Our DFT code projects the states on free atoms' orbitals, made orthogonal by Löwdin's method, and our own script averages over energy, so counts and shares are approximate.", "A shell's centre is the mean energy of the middle 80% of its filled states, over all its element's atoms, and its marks are the means around their 10% and 90% points. Its count includes its share of the bonds, so a formally empty shell has one too.", "Energies are from the Fermi level, and states are counted down to −12 eV, or −17 for P 3p. A shell may have gaps between its marks, so its centre is a mean and needn't be a level. Weight in a distant band can pull a mark far out, and the centre too.", "Densities of states are of both spins, and are converged to about 5%, except beside narrow peaks and in dips. Those at the Fermi level are averaged over about 0.1 eV, so beside a steep edge they take in its tail.", "The rest of the states lies in shells that aren't named, such as most elements' outer s, or in no orbital, as between the atoms. Most metals' empty p shells aren't projected on, so their neighbours' counts and shares take in part of that weight.", "The empty d shell of Sr is projected on for the shares, and not for the counts.", "The d shell of Sr is wide enough to take in part of the neighbours' states, so its weight at the Fermi level can be too high."], "values": {"filled_shells": {"Rh 4d": {"electrons_per_atom": 8.4, "centre_eV": -2.81, "lower_mark_eV": -5.5, "upper_mark_eV": -1.0}, "P 3p": {"electrons_per_atom": 3.6, "centre_eV": -4.49, "lower_mark_eV": -6.5, "upper_mark_eV": -1.2}}, "states_at_the_fermi_level_per_eV_per_atom": 0.39, "mean_states_per_eV_per_atom_in_ranges_from_the_fermi_level": {"−1.5 to 0 eV": 0.81, "−0.3 to 0 eV": 0.35, "0 to 0.3 eV": 0.41, "0 to 1.5 eV": 0.43}, "shares_at_the_fermi_level_percent": {"Rh 4d": 62, "P 3p": 21, "Sr 4d": 8, "the rest": 8}, "states_at_the_fermi_level_per_eV_per_atom_of_its_element": {"Sr 4d": 0.2, "Rh 4d": 0.49, "P 3p": 0.25}}, "structure": {"cell": {"a": 15.928, "b": 3.9, "c": 9.808, "beta": 107.46}, "sites": [["Sr", "2a", 0, 0, 0], ["Sr", "4i", 0.1565, 0, 0.6961], ["Rh", "2d", 0, 0.5, 0.5], ["Rh", "4i", 0.0422, 0, 0.3263], ["Rh", "4i", 0.2203, 0, 0.3995], ["Rh", "4i", 0.3205, 0, 0.0386], ["Rh", "4i", 0.3682, 0, 0.7875], ["P", "4i", 0.197, 0, 0.1299], ["P", "4i", 0.3616, 0, 0.5518], ["P", "4i", 0.4645, 0, 0.226]], "relaxed_in": "r²SCAN", "starting_structure": "a calculated one from the Alexandria database"}, "ground_state": {"method": "r²SCAN", "program": "our DFT code", "energy_above_hull_meV_per_atom": 68, "magnetic_order": "none"}, "notes_on_the_results": {"notes": ["Within 1.5 eV of the Fermi level the density of states, per eV and atom and averaged over about 0.1 eV, is highest (1.39) at −1.45 eV. Within 1.5 eV of the Fermi level it is lowest (0.29) at +0.45 eV."]}, "run_times": {"this_property": ["Our DFT code, r²SCAN single point with density of states, 2 runs (18 atoms, 400 k-points, 2,023-point k-mesh for the density of states): 94 s to 1.9 min each on 16 vCPUs (AMD EPYC).", "Of these, the runs added for the analysis of the shells (methods run: r²SCAN) used 25 vCPU-minutes.", "Of these, the runs added for the analysis of the Fermi level (methods run: r²SCAN) used 30 vCPU-minutes.", "A calculation may also rest on runs that weren't added for it."]}}